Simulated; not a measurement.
{"formula": "SrIn2O4", "space_group": "Pnma", "property": "point defect", "of": {"defect": "Sr on In's site", "site": ["In", "4c", 0.0695, 0.25, 0.3887]}, "method": {"name": "HSE06 supercell at one k-point, with the atoms relaxed from where r²SCAN left them after a search in PBEsol, and corrected for its size, with r²SCAN's changes of energy in a larger supercell of 168 atoms", "program": "VASP 6.6.1, with our DFT code for the band gap and the permittivities, and pydefect 0.10.1 for the correction", "known_error": "This sort of defect wasn't checked systematically, but donors' levels deeper than 0.1 eV were 0.3 eV from measured ones on average, and anion vacancies' 0.5 eV; it binds localised holes less deeply than our study in r²SCAN, by up to 2 eV in the widest gaps; those tests had no larger supercell and no relaxation in the hybrid."}, "notes": ["The remaining notes are on the crystal's structure and ground state.", "The gap in r²SCAN is typically 20 to 30% too narrow, by our tests."], "caution": "Some of these results are doubtful; see the notes after them.", "structure": {"cell": {"a": 9.85, "b": 3.276, "c": 11.531}, "sites": [["Sr", "4c", 0.2442, 0.25, 0.1526], ["In", "4c", 0.0695, 0.25, 0.3887], ["In", "4c", 0.0812, 0.25, 0.8939], ["O", "4c", 0.0805, 0.25, 0.5745], ["O", "4c", 0.2933, 0.25, 0.8334], ["O", "4c", 0.3792, 0.25, 0.5211], ["O", "4c", 0.4773, 0.25, 0.2828]], "relaxed_in": "r²SCAN", "starting_structure": "a measured one from the Crystallography Open Database"}, "values": {"host_band_gap_eV": 3.48, "stable_charges": [3, 2, 1, 0, -1], "transition_levels": [{"charges": "+3/+2", "above_valence_band_eV": 0.13, "below_conduction_band_eV": 3.36}, {"charges": "+2/+1", "above_valence_band_eV": 0.28, "below_conduction_band_eV": 3.21}, {"charges": "+1/0", "above_valence_band_eV": 0.74, "below_conduction_band_eV": 2.75}, {"charges": "0/-1", "above_valence_band_eV": 0.76, "below_conduction_band_eV": 2.72}], "capture_of_a_carrier": {"charge_before": 0, "captures": "electron", "zero_phonon_line_eV": 2.72, "relaxation_energy_eV": 0.92, "mean_phonon_energy_meV": 50, "huang_rhys_factor": 18.4, "classical_barrier_to_nonradiative_capture_eV": 0.87, "emission_peak_if_radiative_eV": 1.8, "emission_width_at_300_K_eV": 0.59}}, "ground_state": {"method": "r²SCAN", "program": "our DFT code", "energy_above_hull_meV_per_atom": 0, "magnetic_order": "none"}, "notes_on_the_results": {"notes": ["Charges from +3 to −1 were calculated, in a supercell of 84 atoms whose images lie 9.8 Å apart. There, at one mean-value k-point, away from Γ, VASP relaxed 84 defect structures with PBEsol, and then, with r²SCAN, the best at each charge that the defect held. A relaxation stops, often at its first step in the second functional, once it is predicted to gain under 4 meV more in the first or 8 meV in the second, and that gain is counted. One that runs out of steps may have up to 50 meV left. The size correction (after Kumagai and Oba) uses a static permittivity of 12.5 to 14.5 by axis. Each of two sites of In had its own search through the charges. The numbers here are for the site In1, on which the defect costs least in r²SCAN, to within 0.05 eV, at a charge of 0.", "VASP then relaxed the perfect cell and six of the defect's structures in HSE06, on the same lattice. The perfect cell's atoms moved by up to 0.01 Å, which gained 0.02 eV, and the defect's structures were given the same moves beforehand. The valence-band top is the perfect cell's highest level, moved by r²SCAN's step from its k-point to the true top. The gap of 3.48 eV is HSE06's by our DFT code on r²SCAN's structure, plus the 0.02 eV by which relaxing widened it at the cell's k-point.", "With r²SCAN, VASP also relaxed the states that are stable or nearly so in a larger supercell, of 168 atoms whose images lie 13.9 Å apart, and corrected them likewise. That changed their energies by +0.01 eV at +1, −0.02 eV at 0 and −0.03 eV at −1. HSE06 wasn't run in that cell, and its energies at those charges are given the same changes.", "As the Fermi level rises through the gap, the defect's charge goes from +3 to +2, then +1, then 0, then −1. (+3/+2) lies 0.13 eV above the valence-band top and 3.36 eV below the conduction-band bottom. (+2/+1) lies 0.28 eV above the valence-band top and 3.21 eV below the conduction-band bottom. (+1/0) lies 0.74 eV above the valence-band top and 2.75 eV below the conduction-band bottom. (0/−1) lies 0.76 eV above the valence-band top and 2.72 eV below the conduction-band bottom.", "Counting from the valence-band top, the study from r²SCAN's energies, in HSE06's gap of 3.46 eV on r²SCAN's structure, has (+1/0) unsettled at 0.15 eV; (0/−1) at 1.12 eV. That study's energy at a charge of 0 isn't plain r²SCAN's, whose self-interaction tends to spread a carrier. The trapped hole's energy is taken from its orbital, as calculated in the same structure without that carrier.", "At a charge of −1, it has 6 O at 2.35 to 2.49 Å, where In had 6 O at 2.14 to 2.24 Å. At a charge of 0, with one unpaired electron and 68% of the atoms' spin on one O, it has 6 O at 2.39 to 2.46 Å, where In had 6 O at 2.14 to 2.24 Å. At a charge of +1, it has 7 O at 2.29 to 2.79 Å, where In had 6 O at 2.14 to 2.24 Å, and lies 0.5 Å off the site, and 2 O atoms have moved 0.7 to 0.8 Å off their sites, and two O have formed a bond of 1.51 Å. At a charge of +2, with one unpaired electron and 85% of the atoms' spin on two O, it has 7 O at 2.35 to 2.74 Å, where In had 6 O at 2.14 to 2.24 Å, and lies 0.5 Å off the site, and 2 O atoms have moved 0.7 to 0.9 Å off their sites, and two O have formed a bond of 1.49 Å. At a charge of +3, with two unpaired electrons and 87% of the atoms' spin on four O, it has 7 O at 2.33 to 2.61 Å, where In had 6 O at 2.14 to 2.24 Å, and lies 0.7 Å off the site, and 2 O atoms have moved 0.8 to 0.9 Å off their sites, and two O have formed a bond of 1.33 Å.", "The defect's own relaxation in HSE06 gained 0.74 eV at +3, 0.30 eV at +2, 0.04 eV at +1, 0.12 eV at 0 and 0.01 eV at −1. With self-interaction taken out, the study in r²SCAN traps a hole 1.12 eV from the valence-band top, at a charge of 0. Methods can differ by half an eV or more on such a carrier, even on one structure.", "At a charge of 0 the defect can capture an electron from the conduction-band bottom, which frees 2.72 eV. The atoms then move, by 2.4 amu^½ Å in mass-weighted distance, and give 0.92 eV to phonons, so the emission peaks at 1.80 eV. Of that relaxation, 0.28 eV is the correction for the cell's size, mostly for the ions' polarisation beyond it. The motion and its forces are only those within the cell. By the forces that set off that motion, the phonons' mean energy is 50 meV, and so the Huang–Rhys factor is 18. That makes the band 0.51 eV wide at half its height in the cold, and 0.59 eV at 300 K. The two states' parabolas cross 0.87 eV up, which is the classical barrier to capture without light. Any error in HSE06's gap passes into these energies. Stiff modes rule the phonons' mean energy, so the Huang–Rhys factor is a lower bound. In our one test, HSE06 put the emission of C in GaN 0.6 eV too low.", "That near the valence-band top, and at so high a charge, (+3/+2) and (+2/+1) may not lie in the gap at all, given the error of the correction for the cell's size.", "The levels on the other site are only for information, and are from r²SCAN's energies in the first supercell, counted from HSE06's valence-band top. On In2 it costs 0.46 eV more in mid-gap, and has (0/−1) at 1.17 eV.", "Each charge's spin was chosen at a k-point that splits degenerate levels, and in PBEsol unless another came close there, so a higher one may be the true one. This Sr has no valence electron left to give once the defect's charge is −1, so at +1 the further holes are on the host's atoms. Only the nearest neighbours are listed, so longer bonds may be left out. An element's sites are numbered in the order in which the structure lists them.", "The charges +2 and 0 are stable by 0.08 eV at most, which is within this method's error, so they may not all be stable. In the study in r²SCAN, the last hole at a charge of +1 is bound hardly more deeply, if at all, than one that traps itself in the perfect crystal, which gains 0.47 eV with its self-interaction avoided. So it may belong or pass to the host, and that charge may not be stable. HSE06 often makes so wide a gap too narrow, by a few tenths of an eV or, in the widest, by over 2 eV, so levels may lie further from one edge or both than is given, and one just inside the true gap may be missed."]}, "run_times": {"this_property": ["Our DFT code, r²SCAN single point (28 atoms, 24 k-points): 14 s on 4 vCPUs (Intel Xeon 6975P-C).", "Our DFT code, HSE06 single point with band energies (28 atoms, 24 k-points, bands at 7 k-points): 2.5 min on 16 vCPUs (AMD EPYC).", "Our DFT code, r²SCAN single point with band energies (28 atoms, 81 k-points, bands at 4 k-points): 41 s on 4 vCPUs (Intel Xeon Platinum 8259CL).", "Our DFT code, r²SCAN DFPT Γ-point phonons, permittivity and Born charges with their ground state (28 atoms, 48 k-points, further k-points of its own for the field's response): 22 min on 4 vCPUs (Intel Xeon Platinum 8259CL).", "pydefect, finite-size charge corrections, 107 runs: 2 to 5 s each on 4 vCPUs, summing to 5.1 min.", "Its runs, timed or not, include those on the perfect crystal, and the semilocal search for the defect's structures."]}}